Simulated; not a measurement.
{"molecule": "GaMeI", "what": "The cross section and rate for the ionisation of iodo(methyl)gallium by electrons, with its polarisability, in the gas", "formula": "CH3GaI", "ligands": {"Me": "methyl"}, "about": "Each species is calculated as one molecule in vacuum, in its lowest form found. Molecules are chosen to fill series, and some have never been made.", "series": ["The ions of MMeI, in the gas", "The ions of GaIX, in the gas", "The ions of GaMeX, in the gas", "The ions of GaMeₙI, in the gas", "The ions of GaMe₂₋ₙIₙ, in the gas", "The ions of GaMeIₙ, in the gas"], "method": {"structure": "The lowest form found of the neutral, a doublet, from starts that the learned potential OrbMol-v2 proposed. It was relaxed in ωB97X-D3(BJ), in PySCF.", "cross_section": "The binary-encounter-Bethe (BEB) model of Kim and Rudd (Phys. Rev. A 50, 3954), a formula with no fitted constant, on the binding and kinetic energies of Hartree–Fock orbitals from PySCF 2.15.1. Those are in def2-TZVP. The level with the largest share (96%) of the orbital that ωB97X-D3(BJ)'s ion lacks is moved to ωB97M-V's vertical ionisation energy, as is any that lies above that, and the others keep Hartree–Fock's energies, which are often too deep. The rates depend strongly on those levels, so they're rougher than the peak. It's the total over all the ions that a collision gives, but leaves out excitation followed by autoionisation. Orbitals of like energies are listed together. Atoms beyond Ne have that basis uncontracted, and SBKJC core potentials, after Huo and Kim (Chem. Phys. Lett. 319, 576). Ionisation from those cores is left out.", "on_G₀W₀'s_levels": "The same sum, on ωB97X-D3(BJ)'s orbitals in that basis, with their binding energies from PySCF's G₀W₀ (density-fitted, by analytic continuation), and with no level moved. Each estimates a band of the photoelectron spectrum, without spin–orbit coupling, though beyond about 20 eV a real band often breaks up into satellites. Levels that DFT puts deeper than 40 eV only keep DFT's energies, and are marked so. A level's make-up is Löwdin's, in the free atoms' orbitals. Each spin has levels of its own, which only roughly stand for the ion's multiplets.", "dipole_and_polarisability": "ωB97M-V without its VV10 term, in PySCF, with all electrons in x2c-TZVPPall and diffuse functions. The polarisability is the electronic part alone, from the dipole in small static fields."}, "checks_against_measurements": ["On 13 measured peak cross sections of main-group molecules (etchants, CO2 and halides of Si, Ga, Ge and Sn), BEB on Hartree–Fock's levels is off by a mean of 1.54 Å² (20.6%), and it misses the limits that were set beforehand (20% in values, 50% in their differences, and 85% of those with the right sign). Its mean signed error is -9.8%, and its largest is 3.71 Å². Its differences between related molecules are 38% off, and 10 of the 11 that are clearly not zero have the right sign. On those 13, BEB on G₀W₀'s levels is off by 22.7%, and misses the limits too. On 7 more (alcohols, oxides of nitrogen and C2H2), which are too few to judge, the two are off by 12.5% and 20.6%, or 16.1% and 19.5% with a rough value for SiMe4.", "The rates, and the cross sections away from the peak, aren't checked.", "On 240 measured photoelectron bands up to 20 eV, of 50 small closed-shell molecules with no metal (matched in order), G₀W₀ is off by a mean of 0.24 eV (1.6%) and at most 1.0 eV, which passes the limit of 3% that was set beforehand. On 58 measured first bands of closed shells, many with heavy atoms, G₀W₀ is off by a mean of 0.15 eV (1.3%) and at most 0.5 eV, which passes the limit of 3% that was set beforehand. Radicals' aren't checked.", "On 16 measured polarisabilities (of hydrides, halides, three metallocenes and OsO4), ωB97M-V is off by a mean of 0.31 Å³ (3.6%), which passes the limit of 6% that was set beforehand, as do its trends. It had no case like this one, so this counts as unchecked."], "vertical_ionisation_energy_eV": {"ωB97M-V": 7.72, "PBE0-D3(BJ)": 7.69, "r²SCAN-D4": 7.75, "B2GP-PLYP-D3(BJ)": 7.62, "CCSD(T)": 7.63}, "Hartree–Fock_orbitals_[binding_eV,kinetic_eV,electrons]": [[8.2, 21.8, 1, "moved to the ionisation energy"], [10.0, 13.7, 2], [10.1, 13.6, 2], [10.5, 22.1, 1], [11.5, 23.4, 1], [13.8, 20.9, 1], [15.1, 21.3, 1], [15.5, 26.0, 4], [23.8, 13.3, 2], [25.3, 35.2, 1], [25.8, 37.3, 1], [32.6, 351.1, 10], [123.8, 166.8, 6], [179.8, 88.6, 2], [305.5, 435.9, 2]], "BEB_cross_section_Å²": {"8 eV": 0.0418, "10 eV": 0.37, "12 eV": 1.57, "15 eV": 3.4, "20 eV": 6.22, "30 eV": 9.43, "50 eV": 11.5, "70 eV": 11.5, "100 eV": 10.7, "200 eV": 8.15, "500 eV": 4.75, "1000 eV": 2.92}, "its_peak": {"eV": 60, "Å²": 11.6}, "BEB_rate_coefficient_for_Maxwellian_electrons_m³_per_s": {"kT = 2 eV": {"value": 7.6e-16, "with_the_methods'_highest_and_lowest_ionisation_energies": [7.5e-16, 7.9e-16]}, "kT = 3 eV": {"value": 4.8e-15, "with_the_methods'_highest_and_lowest_ionisation_energies": [4.7e-15, 4.8e-15]}, "kT = 5 eV": {"value": 2.4e-14, "with_the_methods'_highest_and_lowest_ionisation_energies": [2.4e-14, 2.5e-14]}, "kT = 10 eV": {"value": 1e-13, "with_the_methods'_highest_and_lowest_ionisation_energies": [1e-13, 1e-13]}}, "on_G₀W₀'s_levels": {"G₀W₀_levels_[binding_eV,kinetic_eV,electrons,make-up]": [[7.8, 24.6, 1, "32% Ga 4p, 25% Ga 4s"], [9.7, 14.2, 2, "92% I 5p"], [9.8, 14.3, 2, "90% I 5p"], [10.2, 23.8, 1, "49% I 5p, 28% C 2p"], [10.9, 24.9, 1, "47% I 5p, 32% C 2p"], [13.4, 22.8, 1, "37% Ga 4s, 31% C 2p"], [14.3, 22.8, 1, "35% C 2p, 32% Ga 4s"], [14.5, 26.5, 4, "55% C 2p, 34% H 1s"], [20.7, 22.0, 2, "76% I 5s"], [22.4, 42.7, 2, "44% C 2s, 34% H 1s"], [26.6, 349.9, 10, "99% Ga 3d"], [105.7, 165.7, 6, "100% Ga 3p", "DFT's"], [156.6, 87.9, 2, "99% Ga 3s", "DFT's"], [279.6, 435.5, 2, "99% C 1s", "DFT's"]], "BEB_cross_section_Å²": {"8 eV": 0.0248, "10 eV": 0.427, "12 eV": 1.75, "15 eV": 3.72, "20 eV": 6.7, "30 eV": 10.2, "50 eV": 12.3, "70 eV": 12.3, "100 eV": 11.5, "200 eV": 8.79, "500 eV": 5.17, "1000 eV": 3.18}, "its_peak": {"eV": 60, "Å²": 12.4}, "BEB_rate_coefficient_for_Maxwellian_electrons_m³_per_s": {"kT = 2 eV": 8.2e-16, "kT = 3 eV": 5.2e-15, "kT = 5 eV": 2.6e-14, "kT = 10 eV": 1.1e-13}, "agreement": "Its first level, at 7.82 eV, is 1% above ωB97M-V's vertical ionisation energy without its spin–orbit shift. Its peak is 7% above that on Hartree–Fock's levels, and its rate at kT = 3 eV is 8% above theirs."}, "in_ωB97M-V": {"dipole_moment_D": 2.5, "mean_polarisability_Å³": 13.0}, "atoms_in_ωB97X-D3(BJ)_Å": "Ga 0.000 0.000 0.000; C -0.793 0.379 -1.789; H -1.870 0.207 -1.722; H -0.366 -0.331 -2.502; H -0.598 1.399 -2.118; I -0.397 -2.299 0.913", "run_times": ["ωB97X-D3(BJ) relaxations of a neutral species, with its vibrations, and its single points in four functionals and with spin–orbit coupling, and its ions at that structure, its Hartree–Fock orbitals and its dipole in small fields, in PySCF (6 atoms): 260 s on 4 vCPUs (AMD EPYC).", "ωB97X-D3(BJ) single points of a neutral and its cation, with the neutral's Hartree–Fock orbitals and G0W0 levels, in PySCF (6 atoms): 75 s on 4 vCPUs (AMD EPYC)."]}